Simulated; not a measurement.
{"material": "Re₂P on 3C-SiC(001)", "family": "contacts to silicon carbide", "design": {"semiconductor": "3C-SiC", "face": "(001)", "contact": "Re2P"}, "name": "Re₂P on 3C-SiC(001)", "semiconductor": "3C-SiC", "semiconductor_face": "(001)", "contact": "Re2P", "contact_structure": "relaxed from COD 9009204", "contact_space_group": "Pnma", "spin": "none, so any magnetic order is left out", "terminating_element": null, "segregated_element": null, "method": "Periodic cells of alternating semiconductor and contact, each with two interfaces and its own orientation of the contact, which takes the strain. The learned potential PET-MAD chose each cell's endings and arrangement. Our DFT code then relaxed all but the semiconductor's middle in r²SCAN (PAW, 480 eV). A barrier joins r²SCAN's Fermi level to the bulk's HSE06 band edges through the electrostatic potential in that middle, with spin–orbit coupling in the valence edge. It and the interface energy are means of the cell's two interfaces. The interface energy is against the bulk semiconductor and the strained contact, whose strain energy is the learned potential's, at the chemical potentials given, which are in the middle of any range that is left free, and against the pure element for any added atoms. That with no reservoir has each cell at the potentials that favour it least, of those that the two crystals allow. A relaxation has settled once its forces are under 0.12 eV/Å and the next step promises under 0.03 eV, or once they are under 0.35 eV/Å and two steps have gained under 0.03 eV.", "check_against_measurements": {"summary": "This method failed its comparison with measurements on such contacts. Against 8 published barriers of cleanly laid or reacted contacts on bare 6H-SiC, it was 0.39 eV off (root mean square), and 0.18 eV too high on average. Seven more, on oxygen-covered 3C-SiC, were 0.71 eV too low. Over all 15, the difference between two contacts was 0.51 eV off, which is worse than the 0.41 eV of predicting none, and had the right sign in only 12 of 23 pairs that differ by 0.2 eV or more. Most compounds, and interface energies, are unchecked. The calculated gaps are 0.11 to 0.14 eV under the measured ones in Hara's thesis (Kyoto University). So these values are this method's, and aren't known to be a real contact's.", "properties": {}}, "notes": ["with one cell, the barrier is that of the arrangement found, and another search could give a different one", "every interface is clean and at 0 K; the search lets the outer 3 to 4 Å of each crystal mix, which for a reactive metal can take up most or all of the contact, as that may be only 11 Å thick", "the search is short and can miss the lowest arrangement, and the barriers have no image lowering or band bending", "the k-mesh is shifted to leave out the zone's centre, so states at a band's very edge aren't sampled; a negative barrier means that the Fermi level lies in the band, and its size is rough", "VASP supplied the band edges' small steps from the k-mesh to the true extrema, and the spin–orbit shift"], "electron_barrier_eV": 0.37, "hole_barrier_eV": 1.85, "hse06_band_gap_eV": 2.22, "interface_energy_J_per_m2": 2.25, "interface_energy_with_no_reservoir_J_per_m2": 2.84, "values_are": "means over the cells", "cells_without_a_result": 0, "barrier_standard_error_eV": 0.27, "barrier_standard_error_is": "from the 0.27 eV by which such a contact's cells usually scatter", "chemical_potentials_against_the_elements_eV": {"Si": -0.36, "C": -0.36, "Re": -0.23, "P": -0.46}, "cells": [{"contact_face": "(001)", "contact_strains_percent": [-0.4, -6.5], "area_angstrom2": 75.8, "formula": "C72P29Re48Si81", "electron_barrier_eV": 0.37, "hole_barrier_eV": 1.85, "interface_energy_J_per_m2": 2.25, "rough_electron_barriers_at_the_semiconductors_upper_and_lower_faces_from_the_field_in_its_middle_eV": [0.25, 0.5], "k_mesh": [4, 2, 1], "largest_force_eV_per_angstrom": 0.255, "relaxation_settled": true, "thickest_mixed_layer_angstrom": 0.9, "contact_atoms": 77, "contact_atoms_over_3.6_angstrom_from_the_semiconductors": 54, "structure_from_the_learned_potential": {"lattice_angstrom": [[6.157, 0.0, 0.0], [0.0, 12.314, 0.0], [-2.883, 5.068, 35.659]], "species": ["Re", "Re", "Re", "Re", "Re", "P", "P", "P", "P", "P", "Re", "Re", "Re", "Re", "Re", "Si", "Re", "Re", "Re", "Re", "P", "P", "P", "P", "P", "Si", "Si", "Si", "Si", "Si", "Si", "Si", "Si", "C", "C", "C", "C", "C", "C", "C", "C", "Si", "Si", "Si", "Si", "Si", "Si", "Si", "Si", "C", "C", "C", "C", "C", "C", "C", "C", "Si", "Si", "Si", "Si", "Si", "Si", "Si", "Si", "C", "C", "C", "C", "C", "C", "C", "C", "Si", "Si", "Si", "Si", "Si", "Si", "Si", "Si", "C", "C", "C", "C", "C", "C", "C", "C", "Si", "Si", "Si", "Si", "Si", "Si", "Si", "Si", "C", "C", "C", "C", "C", "C", "C", "C", "Si", "Si", "Si", "Si", "Si", "Si", "Si", "Si", "C", "C", "C", "C", "C", "C", "C", "C", "Si", "Si", "Si", "Si", "Si", "Si", "Si", "Si", "C", "C", "C", "C", "C", "C", "C", "C", "Si", "Si", "Si", "Si", "Si", "Si", "Si", "Si", "C", "C", "C", "C", "C", "C", "C", "C", "Si", "Si", "Si", "Si", "Si", "Si", "Si", "Si", "C", "C", "C", "C", "C", "C", "C", "C", "Si", "Si", "Si", "Si", "Si", "Si", "Si", "Si", "P", "P", "P", "P", "Re", "Re", "Re", "Re", "Re", "P", "Re", "Re", "P", "Re", "Re", "P", "P", "P", "Re", "Re", "Re", "Re", "Re", "Re", "Re", "Re", "Re", "Re", "P", "P", "P", "P", "P", "Re", "Re", "Re", "Re", "Re", "Re", "Re", "Re", "Re", "Re", "P", "P", "P", "P", "P", "Re", "Re", "Re", "Re", "Re"], "cartesian_positions_angstrom": [[4.488, 11.842, -15.578], [5.72, 9.334, -15.554], [3.242, 1.968, -15.5], [1.96, 4.437, -15.486], [0.773, 6.89, -15.459], [3.813, 9.987, -14.443], [4.987, 7.437, -14.335], [1.405, 2.552, -14.201], [2.724, 0.197, -14.072], [0.121, 5.151, -14.037], [5.491, 1.48, -14.044], [4.21, 3.995, -14.015], [0.655, 11.43, -14.047], [1.833, 8.949, -13.973], [2.922, 6.453, -13.901], [5.719, 9.43, -12.947], [4.412, 11.546, -12.668], [1.781, 4.296, -12.63], [3.198, 1.91, -12.495], [0.443, 7.168, -12.48], [2.182, 10.653, -12.253], [5.391, 2.888, -12.17], [0.199, 0.463, -12.108], [3.805, 5.153, -12.053], [2.784, 7.841, -12.02], [4.833, 7.652, -10.5], [1.707, 1.52, -10.474], [4.983, 10.85, -10.376], [4.383, 1.621, -10.355], [1.178, 4.6, -10.299], [1.338, 7.616, -10.255], [1.2, 10.74, -10.227], [4.971, 4.674, -10.177], [4.646, 9.224, -9.386], [1.597, 0.01, -9.294], [1.464, 3.012, -9.278], [4.661, 0.072, -9.278], [1.531, 9.182, -9.251], [4.638, 6.241, -9.225], [4.55, 3.108, -9.213], [1.552, 6.124, -9.203], [3.112, 9.219, -8.239], [3.114, 12.314, -8.194], [0.03, 0.053, -8.184], [3.013, 3.087, -8.169], [6.136, 9.222, -8.169], [3.095, 6.165, -8.162], [6.122, 3.048, -8.152], [0.005, 6.179, -8.108], [3.102, 10.759, -7.127], [0.005, 10.79, -7.118], [3.09, 7.712, -7.092], [3.069, 1.536, -7.086], [3.062, 4.623, -7.078], [6.144, 4.61, -7.073], [6.154, 1.54, -7.052], [6.155, 7.716, -7.05], [1.553, 10.774, -6.015], [4.626, 10.776, -6.005], [4.604, 4.61, -5.984], [4.607, 1.535, -5.985], [1.551, 7.713, -5.986], [1.532, 4.623, -5.983], [1.541, 1.539, -5.981], [4.613, 7.703, -5.976], [1.542, -0.006, -4.908], [1.54, 3.083, -4.897], [1.539, 6.166, -4.902], [1.544, 9.247, -4.905], [4.615, -0.005, -4.904], [4.614, 3.075, -4.897], [4.614, 6.156, -4.9], [4.619, 9.243, -4.901], [3.079, 9.236, -3.81], [3.079, 0.0, -3.81], [3.079, 3.079, -3.81], [3.079, 6.157, -3.81], [6.157, 9.236, -3.81], [6.157, 0.0, -3.81], [6.157, 3.079, -3.81], [0.0, 6.157, -3.81], [3.079, 10.775, -2.721], [3.079, 1.539, -2.721], [3.079, 4.618, -2.721], [3.079, 7.696, -2.721], [6.157, 10.775, -2.721], [6.157, 1.539, -2.721], [6.157, 4.618, -2.721], [0.0, 7.696, -2.721], [4.618, 7.696, -1.633], [4.618, 10.775, -1.633], [4.618, 1.539, -1.633], [4.618, 4.618, -1.633], [1.539, 7.696, -1.633], [1.539, 10.775, -1.633], [1.539, 1.539, -1.633], [1.539, 4.618, -1.633], [4.618, 9.236, -0.544], [4.618, 0.0, -0.544], [4.618, 3.079, -0.544], [4.618, 6.157, -0.544], [1.539, 9.236, -0.544], [1.539, 0.0, -0.544], [1.539, 3.079, -0.544], [1.539, 6.157, -0.544], [0.0, 6.157, 0.544], [0.0, 9.236, 0.544], [0.0, 0.0, 0.544], [0.0, 3.079, 0.544], [3.079, 6.157, 0.544], [3.079, 9.236, 0.544], [3.079, 0.0, 0.544], [3.079, 3.079, 0.544], [0.0, 7.696, 1.633], [0.0, 10.775, 1.633], [0.0, 1.539, 1.633], [0.0, 4.618, 1.633], [3.079, 7.696, 1.633], [3.079, 10.775, 1.633], [3.079, 1.539, 1.633], [3.079, 4.618, 1.633], [1.539, 4.618, 2.721], [1.539, 7.696, 2.721], [1.539, 10.775, 2.721], [1.539, 1.539, 2.721], [4.618, 4.618, 2.721], [4.618, 7.696, 2.721], [4.618, 10.775, 2.721], [4.618, 1.539, 2.721], [1.539, 6.157, 3.81], [1.539, 9.236, 3.81], [1.539, 0.0, 3.81], [1.539, 3.079, 3.81], [4.618, 6.157, 3.81], [4.618, 9.236, 3.81], [4.618, 0.0, 3.81], [4.618, 3.079, 3.81], [3.076, 3.082, 4.869], [3.076, 6.182, 4.905], [3.079, 9.232, 4.92], [3.078, -0.025, 4.892], [6.157, 3.076, 4.868], [6.16, 6.182, 4.894], [6.161, 9.228, 4.921], [0.002, -0.03, 4.902], [6.147, 4.629, 5.933], [3.068, 1.533, 5.933], [0.008, 1.531, 5.945], [3.065, 4.624, 5.952], [3.081, 10.762, 6.034], [0.005, 10.746, 6.048], [0.013, 7.703, 6.048], [3.086, 7.712, 6.057], [4.608, 1.536, 6.974], [4.618, 4.64, 6.998], [1.512, 4.615, 7.001], [1.546, 1.528, 7.013], [4.614, 10.74, 7.15], [1.554, 10.753, 7.152], [4.639, 7.709, 7.164], [1.547, 7.707, 7.176], [4.612, 3.084, 8.01], [1.51, 3.071, 8.083], [4.619, 0.057, 8.103], [1.537, 6.072, 8.161], [1.527, 0.043, 8.173], [4.605, 6.116, 8.184], [1.582, 9.259, 8.343], [4.646, 9.21, 8.345], [3.081, 3.342, 9.034], [6.111, 2.852, 9.098], [3.092, 0.048, 9.156], [6.152, 6.012, 9.205], [6.111, 0.199, 9.275], [3.065, 5.928, 9.315], [0.038, 9.516, 9.485], [3.092, 8.952, 9.531], [3.228, 1.736, 10.622], [0.329, 7.628, 10.716], [3.722, 10.867, 10.715], [5.932, 4.394, 10.815], [3.547, 4.174, 11.262], [5.431, 1.956, 11.292], [5.992, 11.326, 11.346], [2.502, 6.946, 11.454], [1.377, 4.581, 12.695], [1.655, 10.71, 12.808], [5.166, 9.369, 12.846], [2.696, 2.005, 12.818], [4.241, 5.923, 12.857], [3.786, 11.794, 12.86], [0.201, 6.996, 12.932], [0.629, 0.87, 12.902], [3.088, 8.438, 13.164], [5.605, 3.441, 13.23], [3.636, 4.084, 14.222], [6.078, 11.423, 14.269], [2.408, 6.498, 14.289], [4.879, 1.544, 14.279], [1.17, 9.009, 14.372], [1.16, 2.829, 14.976], [2.373, 0.347, 15.03], [6.086, 5.292, 15.034], [4.834, 7.746, 15.068], [3.637, 10.206, 15.017], [1.851, 4.696, 16.138], [3.079, 2.237, 16.112], [0.606, 7.165, 16.185], [5.518, 9.624, 16.208], [4.29, 12.09, 16.163], [3.909, 5.722, 16.569], [5.126, 3.258, 16.549], [2.66, 8.191, 16.612], [1.424, 10.65, 16.591], [0.2, 0.799, 16.559], [1.327, 2.887, 17.834], [2.551, 0.429, 17.869], [0.107, 5.356, 17.872], [5.017, 7.825, 17.892], [3.767, 10.292, 17.907], [3.386, 3.923, 18.271], [4.613, 1.472, 18.253], [2.17, 6.401, 18.284], [0.903, 8.853, 18.355], [5.833, 11.309, 18.297], [4.086, 5.798, 19.4], [5.315, 3.337, 19.401], [2.839, 8.275, 19.443], [1.58, 10.753, 19.457], [0.352, 0.88, 19.415]]}, "structure_relaxed_in_r2scan": {"lattice_angstrom": [[6.157, 0.0, 0.0], [0.0, 12.314, 0.0], [-2.918, 5.145, 35.709]], "species": ["Re", "Re", "Re", "Re", "Re", "P", "P", "P", "P", "P", "Re", "Re", "Re", "Re", "Re", "Si", "Re", "Re", "Re", "Re", "P", "P", "P", "P", "P", "Si", "Si", "Si", "Si", "Si", "Si", "Si", "Si", "C", "C", "C", "C", "C", "C", "C", "C", "Si", "Si", "Si", "Si", "Si", "Si", "Si", "Si", "C", "C", "C", "C", "C", "C", "C", "C", "Si", "Si", "Si", "Si", "Si", "Si", "Si", "Si", "C", "C", "C", "C", "C", "C", "C", "C", "Si", "Si", "Si", "Si", "Si", "Si", "Si", "Si", "C", "C", "C", "C", "C", "C", "C", "C", "Si", "Si", "Si", "Si", "Si", "Si", "Si", "Si", "C", "C", "C", "C", "C", "C", "C", "C", "Si", "Si", "Si", "Si", "Si", "Si", "Si", "Si", "C", "C", "C", "C", "C", "C", "C", "C", "Si", "Si", "Si", "Si", "Si", "Si", "Si", "Si", "C", "C", "C", "C", "C", "C", "C", "C", "Si", "Si", "Si", "Si", "Si", "Si", "Si", "Si", "C", "C", "C", "C", "C", "C", "C", "C", "Si", "Si", "Si", "Si", "Si", "Si", "Si", "Si", "C", "C", "C", "C", "C", "C", "C", "C", "Si", "Si", "Si", "Si", "Si", "Si", "Si", "Si", "P", "P", "P", "P", "Re", "Re", "Re", "Re", "Re", "P", "Re", "Re", "P", "Re", "Re", "P", "P", "P", "Re", "Re", "Re", "Re", "Re", "Re", "Re", "Re", "Re", "Re", "P", "P", "P", "P", "P", "Re", "Re", "Re", "Re", "Re", "Re", "Re", "Re", "Re", "Re", "P", "P", "P", "P", "P", "Re", "Re", "Re", "Re", "Re"], "cartesian_positions_angstrom": [[4.465, 11.785, -15.597], [5.677, 9.283, -15.545], [3.184, 1.893, -15.544], [1.918, 4.356, -15.496], [0.72, 6.816, -15.494], [3.751, 9.94, -14.47], [4.937, 7.349, -14.363], [1.378, 2.482, -14.18], [2.699, 0.181, -14.028], [0.106, 5.11, -13.982], [5.449, 1.436, -14.105], [4.195, 3.96, -14.048], [0.627, 11.379, -14.083], [1.777, 8.889, -13.994], [2.862, 6.369, -13.966], [5.651, 9.367, -12.933], [4.373, 11.473, -12.685], [1.781, 4.229, -12.618], [3.186, 1.864, -12.466], [0.358, 7.146, -12.425], [2.158, 10.609, -12.285], [5.446, 2.889, -12.24], [0.172, 0.436, -12.17], [3.831, 5.118, -12.082], [2.721, 7.742, -12.081], [4.834, 7.647, -10.506], [1.731, 1.547, -10.487], [4.952, 10.861, -10.367], [4.426, 1.607, -10.375], [1.188, 4.608, -10.3], [1.351, 7.595, -10.246], [1.192, 10.745, -10.241], [4.959, 4.663, -10.166], [4.639, 9.213, -9.386], [1.6, 0.023, -9.306], [1.473, 3.02, -9.275], [4.661, 0.076, -9.265], [1.533, 9.175, -9.265], [4.624, 6.232, -9.22], [4.561, 3.089, -9.216], [1.55, 6.12, -9.185], [3.111, 9.211, -8.24], [3.113, 12.319, -8.197], [0.034, 0.055, -8.189], [3.022, 3.082, -8.17], [6.136, 9.216, -8.176], [3.092, 6.163, -8.15], [6.131, 3.042, -8.149], [-0.003, 6.179, -8.103], [3.101, 10.759, -7.13], [0.01, 10.785, -7.122], [3.088, 7.71, -7.082], [3.069, 1.535, -7.08], [3.065, 4.616, -7.073], [6.145, 4.608, -7.072], [6.158, 1.537, -7.046], [6.154, 7.714, -7.044], [1.553, 10.772, -6.019], [4.626, 10.776, -6.012], [4.606, 4.607, -5.984], [4.607, 1.534, -5.987], [1.55, 7.713, -5.984], [1.533, 4.621, -5.983], [1.544, 1.537, -5.98], [4.612, 7.703, -5.976], [1.542, -0.009, -4.906], [1.54, 3.08, -4.895], [1.539, 6.164, -4.9], [1.544, 9.246, -4.902], [4.615, -0.007, -4.904], [4.616, 3.073, -4.895], [4.614, 6.154, -4.898], [4.619, 9.244, -4.9], [3.079, 9.236, -3.81], [3.079, 0.0, -3.81], [3.079, 3.079, -3.81], [3.079, 6.157, -3.81], [6.157, 9.236, -3.81], [6.157, 0.0, -3.81], [6.157, 3.079, -3.81], [0.0, 6.157, -3.81], [3.079, 10.775, -2.721], [3.079, 1.539, -2.721], [3.079, 4.618, -2.721], [3.079, 7.696, -2.721], [6.157, 10.775, -2.721], [6.157, 1.539, -2.721], [6.157, 4.618, -2.721], [0.0, 7.696, -2.721], [4.618, 7.696, -1.633], [4.618, 10.775, -1.633], [4.618, 1.539, -1.633], [4.618, 4.618, -1.633], [1.539, 7.696, -1.633], [1.539, 10.775, -1.633], [1.539, 1.539, -1.633], [1.539, 4.618, -1.633], [4.618, 9.236, -0.544], [4.618, 0.0, -0.544], [4.618, 3.079, -0.544], [4.618, 6.157, -0.544], [1.539, 9.236, -0.544], [1.539, 0.0, -0.544], [1.539, 3.079, -0.544], [1.539, 6.157, -0.544], [0.0, 6.157, 0.544], [0.0, 9.236, 0.544], [0.0, 0.0, 0.544], [0.0, 3.079, 0.544], [3.079, 6.157, 0.544], [3.079, 9.236, 0.544], [3.079, 0.0, 0.544], [3.079, 3.079, 0.544], [0.0, 7.696, 1.633], [0.0, 10.775, 1.633], [0.0, 1.539, 1.633], [0.0, 4.618, 1.633], [3.079, 7.696, 1.633], [3.079, 10.775, 1.633], [3.079, 1.539, 1.633], [3.079, 4.618, 1.633], [1.539, 4.618, 2.721], [1.539, 7.696, 2.721], [1.539, 10.775, 2.721], [1.539, 1.539, 2.721], [4.618, 4.618, 2.721], [4.618, 7.696, 2.721], [4.618, 10.775, 2.721], [4.618, 1.539, 2.721], [1.539, 6.157, 3.81], [1.539, 9.236, 3.81], [1.539, 0.0, 3.81], [1.539, 3.079, 3.81], [4.618, 6.157, 3.81], [4.618, 9.236, 3.81], [4.618, 0.0, 3.81], [4.618, 3.079, 3.81], [3.077, 3.083, 4.871], [3.077, 6.179, 4.908], [3.079, 9.232, 4.925], [3.078, -0.02, 4.897], [6.16, 3.077, 4.87], [6.161, 6.179, 4.898], [6.161, 9.231, 4.926], [0.004, -0.023, 4.908], [6.157, 4.623, 5.932], [3.074, 1.54, 5.933], [0.017, 1.538, 5.948], [3.075, 4.619, 5.95], [3.08, 10.766, 6.029], [0.007, 10.752, 6.048], [0.01, 7.702, 6.043], [3.088, 7.71, 6.053], [4.615, 1.545, 6.978], [4.629, 4.634, 7.0], [1.523, 4.614, 7.004], [1.558, 1.538, 7.023], [4.61, 10.741, 7.152], [1.557, 10.752, 7.158], [4.638, 7.711, 7.171], [1.544, 7.712, 7.172], [4.625, 3.085, 8.023], [1.532, 3.077, 8.1], [4.63, 0.066, 8.094], [1.551, 6.071, 8.149], [1.531, 0.053, 8.176], [4.608, 6.107, 8.175], [1.568, 9.26, 8.338], [4.628, 9.21, 8.352], [3.108, 3.364, 9.068], [6.124, 2.883, 9.122], [3.108, 0.08, 9.147], [6.162, 6.008, 9.191], [6.118, 0.182, 9.278], [3.075, 5.933, 9.324], [0.024, 9.505, 9.502], [3.072, 8.958, 9.555], [3.279, 1.77, 10.654], [0.409, 7.604, 10.683], [3.685, 10.883, 10.702], [5.962, 4.4, 10.832], [3.599, 4.223, 11.316], [5.507, 1.833, 11.308], [5.943, 11.337, 11.367], [2.575, 6.989, 11.457], [1.328, 4.572, 12.778], [1.576, 10.684, 12.807], [5.1, 9.37, 12.864], [2.679, 2.062, 12.827], [4.25, 5.996, 12.966], [3.729, 11.812, 12.851], [0.209, 7.054, 12.908], [0.64, 0.935, 13.079], [3.018, 8.489, 13.236], [5.516, 3.458, 13.17], [3.586, 4.105, 14.26], [6.002, 11.431, 14.272], [2.345, 6.535, 14.315], [4.806, 1.574, 14.306], [1.11, 9.032, 14.435], [1.088, 2.84, 15.006], [2.29, 0.345, 15.046], [6.014, 5.309, 15.033], [4.773, 7.76, 15.107], [3.559, 10.202, 15.071], [1.791, 4.723, 16.138], [3.005, 2.24, 16.146], [0.547, 7.169, 16.214], [5.457, 9.638, 16.25], [4.246, 12.104, 16.151], [3.839, 5.735, 16.593], [5.057, 3.276, 16.556], [2.588, 8.2, 16.634], [1.359, 10.668, 16.62], [0.139, 0.818, 16.583], [1.254, 2.915, 17.859], [2.502, 0.465, 17.896], [0.053, 5.373, 17.881], [4.959, 7.847, 17.915], [3.72, 10.324, 17.934], [3.304, 3.943, 18.303], [4.551, 1.489, 18.278], [2.096, 6.418, 18.342], [0.836, 8.857, 18.391], [5.776, 11.331, 18.322], [4.044, 5.82, 19.418], [5.248, 3.355, 19.417], [2.8, 8.311, 19.466], [1.525, 10.772, 19.474], [0.309, 0.91, 19.432]]}}], "notes_on_the_results": {"notes": ["the search could add or remove atoms at the chemical potentials given, as if from a reservoir, and the interface energy includes what that gained; had the two crystals been their only source, with pure elements left over, the same cells would give 2.84 J/m², or less if those elements reacted in turn"]}, "run_times": ["structure search with the learned potential PET-MAD (230 atoms): 1,073 s on 16 vCPUs (Intel Xeon).", "r²SCAN relaxation in our DFT code (230 atoms): 577 s on 16 vCPUs (Intel Xeon).", "r²SCAN single point in our DFT code (230 atoms): 834 s on 16 vCPUs (Intel Xeon)."]}